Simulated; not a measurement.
{"material": "amorphous SiO₂/largely crystalline HfO₂ with an oxide layer of 50% Mg and 50% Nb", "family": "dipole layers between amorphous silica and largely crystalline hafnia", "design": {"dopant": "Nb", "codopant": "Mg", "share": 50}, "added_cations_1e14_per_cm2": {"Mg": 3.63, "Nb": 3.63}, "method": "Learned potentials made this structure. NEP89 quenched the two films, and PET-MAD relaxed them, and then, with every mass set to 25 u, melted the middle of the stack at 5000 K, held it at 3200 K for 4.5 ps, cooled it to 1400 K in 9 ps and then to 100 K, and relaxed it. r²SCAN at 500 eV (PAW, Γ point, dipole correction) then relaxed it for up to 12 steps, towards 0.12 eV/Å. Atoms tagged 0 stayed where the potentials put them, and those tagged 2 moved as one body. The undoped stacks' and crystalline oxides' values were calculated beforehand in the DFT code, with the same PAW files. A threshold shift is the vacuum step of a blank, which is the same stack with a layer of HfO₂, less this stack's.", "check_against_measurements": "This method missed its check: for six elements, differences between mean shifts were 0.32 V off, where 0.25 was allowed and predicting no change gives 0.44. That supports a large change's direction, and not its size. The other quantities are unchecked. No measured shift was compared for Nb.", "limits": "There is no silicon channel, gate metal or fixed charge, and the layer was put at the interface by hand. The potentials have no explicit long-range electrostatics. PET-MAD's energies favour large dipoles more than r²SCAN's do, so it probably exaggerates differences between layers. The slab's free faces can set its gap. The melt's height is fixed by an assumed volume for each oxide, which the added thickness mostly repeats.", "note": "This is one small glass. Its step scatters from glass to glass by 0.6 to 1.2 V, depending on the layer, so only the mean of many is a prediction. A state's shares are as the DFT code divides it among the atoms, and another division would give other shares.", "zero_of_the_shifts": "The blank only adds HfO₂ to HfO₂, which should shift nothing, yet its vacuum step lies 0.26 ± 0.05 V from that of the stack with no layer, for an unknown cause. So the zero of these shifts is unsure by about that much, and those from the blank were mostly more negative than the measured ones. This layer's mean shift is negative from the blank and positive from the stack with no layer, so the calculation doesn't show which way it moves a threshold.", "threshold_shift_of_all_cells_V": {"mean": -0.062, "standard_error": 0.082, "cells": 128, "mean_from_the_stack_with_no_layer": 0.203}, "r2SCAN": {"vacuum_step_hafnia_less_silica_eV": -2.615, "slab_gap_eV": 2.242, "highest_filled_state_shares": {"O": 0.94, "Si": 0.03, "Hf": 0.0, "Nb": 0.0, "Mg": 0.02}, "lowest_empty_state_shares": {"O": 0.32, "Si": 0.0, "Hf": 0.06, "Nb": 0.62, "Mg": 0.0}, "threshold_shift_V": 0.925, "largest_force_left_eV_per_angstrom": 0.093, "dopants": {"Mg": {"effective_coordination_number": 4.11, "oxygen_bond_angstrom": 1.996, "share_of_its_oxygens_on_Si": 0.73, "share_of_its_oxygens_on_Hf": 0.47}, "Nb": {"effective_coordination_number": 4.75, "oxygen_bond_angstrom": 1.927, "share_of_its_oxygens_on_Si": 0.22, "share_of_its_oxygens_on_Hf": 0.61}}, "Si_O_Si_bridges": 41, "oxygens_on_one_Si": 14, "O_O_bonds": 0}, "structure_from_the_learned_potentials": {"cell_angstrom": [10.5, 10.5, 29.0], "elements": "O O O O O O O O O Si O O Si Si O Si Si Si O O O O O O O Si O O O O O Si O O O O O O O O O O Si Si Si O Si O O O Si O O O Si Si O O Si Si Si O Si O Si Si O O Si O Si Si O Hf O O O O O O O Hf Hf O O O Hf Hf O Hf O O O Hf Hf O Hf O O O Hf O O O O O O Hf O O O O Hf O O Hf O Hf Hf O O O O Hf O Hf O O O O O Hf O Hf Hf O Hf Hf O Hf O Hf O O Nb Nb Mg Mg O Nb O O O O O O O Mg O O O O Mg Nb O O", "tags": "1001000100101011101011011101100011011110001100100000001011101111101100002221211212211121211222111111121212112122211111221221121112222212212221221111111111111111111111", "positions_angstrom": [[1.696, 2.631, 10.258], [7.977, 2.748, 7.048], [0.426, 9.484, 7.631], [1.076, 4.238, 17.891], [2.584, 2.646, 5.921], [4.185, 0.449, 6.382], [9.515, 9.741, 5.444], [1.626, 5.729, 10.048], [2.039, 4.202, 7.947], [7.746, 1.691, 8.244], [7.797, 0.294, 15.175], [6.371, 1.012, 7.787], [2.076, 1.123, 9.718], [0.568, 9.525, 6.004], [6.106, 5.536, 13.073], [5.372, 5.274, 9.842], [1.998, 5.928, 11.622], [9.56, 9.828, 8.418], [6.175, 0.809, 11.132], [1.297, 8.131, 5.507], [8.725, 5.839, 10.439], [3.536, 0.606, 10.233], [8.597, 4.931, 5.807], [3.953, 7.112, 16.65], [7.685, 2.313, 9.729], [1.223, 3.198, 11.704], [0.085, 3.268, 6.419], [8.929, 5.986, 13.136], [5.813, 6.697, 10.463], [8.351, 9.051, 7.663], [9.152, 0.88, 8.248], [5.559, 10.349, 7.04], [2.181, 4.406, 12.224], [0.488, 6.449, 12.13], [2.138, 6.81, 7.682], [3.16, 6.896, 11.936], [9.406, 9.344, 9.965], [4.892, 3.402, 13.654], [10.225, 3.926, 11.684], [9.245, 4.48, 8.391], [2.243, 1.184, 8.073], [7.773, 6.522, 7.758], [9.632, 5.474, 11.76], [3.046, 8.751, 14.357], [9.147, 3.828, 6.882], [1.614, 5.299, 5.624], [5.833, 4.046, 12.472], [8.038, 7.598, 5.421], [1.598, 0.23, 5.671], [6.657, 4.666, 9.018], [1.607, 3.85, 6.429], [4.051, 5.562, 8.941], [10.165, 6.702, 6.787], [6.602, 9.758, 5.9], [7.496, 1.745, 11.224], [1.216, 6.734, 6.347], [7.117, 3.024, 12.201], [2.402, 9.959, 13.472], [4.667, 0.242, 11.364], [2.69, 1.112, 6.504], [4.574, 6.438, 15.279], [10.124, 9.174, 12.56], [9.984, 10.173, 11.263], [4.894, 9.149, 11.499], [2.672, 1.073, 13.389], [8.066, 5.465, 8.938], [5.044, 4.22, 11.054], [8.863, 0.881, 11.617], [8.619, 6.443, 6.385], [5.19, 9.317, 8.272], [2.451, 5.576, 8.695], [8.099, 9.102, 6.051], [5.462, 4.062, 21.762], [3.992, 7.562, 23.149], [2.697, 2.315, 23.524], [3.917, 5.623, 18.956], [5.139, 9.312, 23.574], [6.747, 6.048, 19.783], [3.645, 3.429, 17.282], [7.992, 4.064, 21.572], [10.444, 6.098, 15.558], [6.579, 5.812, 22.052], [1.328, 2.315, 22.049], [1.906, 9.331, 20.012], [6.265, 4.24, 18.154], [9.982, 8.66, 19.434], [1.329, 9.314, 22.047], [9.985, 5.774, 17.494], [10.39, 2.312, 23.576], [2.661, 0.684, 19.416], [7.112, 9.314, 19.868], [2.698, 9.317, 23.521], [2.696, 5.818, 23.523], [3.992, 0.562, 23.152], [7.945, 4.098, 19.399], [1.431, 2.36, 19.83], [2.627, 4.091, 19.325], [5.53, 2.307, 16.02], [8.869, 10.122, 17.741], [1.444, 1.917, 12.726], [0.408, 9.223, 17.781], [2.742, 7.564, 21.564], [8.397, 7.206, 17.501], [5.137, 5.811, 23.574], [3.499, 5.2, 15.122], [7.947, 5.815, 23.528], [6.668, 2.265, 19.921], [5.57, 6.193, 18.077], [0.212, 4.065, 21.762], [4.667, 8.018, 18.87], [0.213, 7.564, 21.761], [10.391, 9.314, 23.574], [9.243, 7.564, 23.154], [9.263, 5.705, 19.495], [8.959, 3.969, 17.603], [10.152, 7.622, 13.978], [9.218, 2.244, 19.492], [7.932, 0.615, 19.37], [3.991, 4.061, 23.152], [7.992, 0.564, 21.57], [4.433, 0.422, 18.213], [7.948, 2.316, 23.529], [7.994, 7.563, 21.57], [0.069, 2.493, 18.055], [1.658, 5.801, 20.008], [6.58, 2.314, 22.054], [8.186, 7.881, 14.699], [2.569, 9.07, 17.787], [1.105, 0.676, 18.022], [2.742, 0.564, 21.566], [5.464, 0.564, 21.762], [9.245, 0.562, 23.153], [0.214, 0.564, 21.758], [1.327, 5.815, 22.048], [2.656, 7.467, 19.362], [5.139, 2.313, 23.579], [6.58, 9.313, 22.052], [5.308, 2.429, 18.158], [5.466, 7.563, 21.761], [9.242, 4.063, 23.156], [7.948, 9.316, 23.527], [8.351, 7.624, 19.533], [2.74, 4.064, 21.568], [10.389, 5.814, 23.577], [4.432, 9.22, 17.294], [8.116, 9.154, 16.089], [5.016, 7.18, 12.232], [7.516, 5.597, 14.466], [1.784, 7.774, 14.606], [4.066, 3.198, 15.332], [0.887, 0.238, 10.502], [4.104, 1.085, 12.649], [2.863, 1.844, 14.843], [7.187, 1.564, 17.662], [9.822, 1.94, 16.245], [6.302, 8.91, 16.817], [4.374, 7.64, 14.139], [5.515, 8.426, 9.777], [7.79, 3.603, 14.998], [10.132, 8.9, 15.898], [3.899, 2.431, 19.627], [1.112, 7.11, 17.801], [1.926, 6.391, 16.0], [8.009, 2.095, 15.932], [6.012, 5.978, 15.878], [3.782, 9.595, 15.549]]}, "structure_after_r2SCAN": {"cell_angstrom": [10.5, 10.5, 29.0], "elements": "O O O O O O O O O Si O O Si Si O Si Si Si O O O O O O O Si O O O O O Si O O O O O O O O O O Si Si Si O Si O O O Si O O O Si Si O O Si Si Si O Si O Si Si O O Si O Si Si O Hf O O O O O O O Hf Hf O O O Hf Hf O Hf O O O Hf Hf O Hf O O O Hf O O O O O O Hf O O O O Hf O O Hf O Hf Hf O O O O Hf O Hf O O O O O Hf O Hf Hf O Hf Hf O Hf O Hf O O Nb Nb Mg Mg O Nb O O O O O O O Mg O O O O Mg Nb O O", "tags": "1001000100101011101011011101100011011110001100100000001011101111101100002221211212211121211222111111121212112122211111221221121112222212212221221111111111111111111111", "positions_angstrom": [[1.703, 2.698, 10.215], [7.977, 2.748, 7.048], [0.426, 9.484, 7.631], [0.997, 4.585, 17.617], [2.584, 2.646, 5.921], [4.185, 0.449, 6.382], [9.515, 9.741, 5.444], [1.598, 5.74, 10.027], [2.039, 4.202, 7.947], [7.746, 1.691, 8.244], [7.56, 0.426, 14.871], [6.371, 1.012, 7.787], [2.058, 1.174, 9.698], [0.568, 9.525, 6.004], [6.041, 5.62, 12.998], [5.38, 5.312, 9.805], [1.96, 5.997, 11.585], [9.56, 9.828, 8.418], [6.156, 0.869, 11.086], [1.297, 8.131, 5.507], [8.703, 5.888, 10.416], [3.494, 0.644, 10.251], [8.597, 4.931, 5.807], [3.778, 7.298, 16.475], [7.678, 2.362, 9.703], [1.206, 3.277, 11.642], [0.085, 3.268, 6.419], [8.891, 6.036, 13.081], [5.837, 6.743, 10.402], [8.351, 9.051, 7.663], [9.152, 0.88, 8.248], [5.559, 10.349, 7.04], [2.147, 4.482, 12.208], [0.449, 6.517, 12.082], [2.138, 6.81, 7.682], [3.097, 6.994, 11.89], [9.37, 9.369, 9.966], [4.798, 3.486, 13.558], [10.203, 3.981, 11.644], [9.245, 4.48, 8.391], [2.243, 1.184, 8.073], [7.773, 6.522, 7.758], [9.608, 5.523, 11.724], [2.975, 8.852, 14.168], [9.147, 3.828, 6.882], [1.614, 5.299, 5.624], [5.799, 4.118, 12.42], [8.038, 7.598, 5.421], [1.598, 0.23, 5.671], [6.657, 4.666, 9.018], [1.607, 3.85, 6.429], [4.051, 5.562, 8.941], [10.165, 6.702, 6.787], [6.602, 9.758, 5.9], [7.468, 1.81, 11.192], [1.216, 6.734, 6.347], [7.078, 3.088, 12.169], [2.3, 10.046, 13.299], [4.659, 0.283, 11.333], [2.69, 1.112, 6.504], [4.459, 6.592, 15.135], [10.092, 9.278, 12.508], [9.953, 10.264, 11.214], [4.94, 9.198, 11.45], [2.636, 1.146, 13.3], [8.066, 5.465, 8.938], [5.013, 4.27, 11.011], [8.831, 0.954, 11.586], [8.619, 6.443, 6.385], [5.19, 9.317, 8.272], [2.451, 5.576, 8.695], [8.099, 9.102, 6.051], [5.284, 4.391, 21.508], [3.814, 7.891, 22.895], [2.518, 2.644, 23.27], [3.764, 5.919, 18.786], [4.96, 9.641, 23.321], [6.594, 6.411, 19.55], [3.526, 3.665, 17.136], [7.813, 4.392, 21.318], [10.38, 6.299, 15.459], [6.4, 6.141, 21.799], [1.15, 2.644, 21.796], [1.637, 9.642, 19.738], [6.127, 4.524, 17.993], [9.554, 9.476, 19.324], [1.151, 9.643, 21.793], [9.896, 6.106, 17.385], [10.212, 2.641, 23.322], [2.497, 0.981, 19.143], [6.867, 9.636, 19.619], [2.519, 9.646, 23.268], [2.517, 6.147, 23.269], [3.814, 0.891, 22.898], [7.813, 4.396, 19.178], [1.277, 2.673, 19.555], [2.509, 4.374, 19.093], [5.42, 2.481, 15.905], [8.701, 10.407, 17.336], [1.412, 1.991, 12.646], [0.195, 9.581, 17.565], [2.564, 7.893, 21.311], [8.401, 7.605, 17.322], [4.959, 6.14, 23.321], [3.412, 5.34, 14.968], [7.768, 6.144, 23.275], [6.578, 2.569, 19.705], [5.404, 6.477, 17.893], [0.034, 4.393, 21.509], [4.475, 8.31, 18.668], [0.035, 7.893, 21.508], [10.212, 9.643, 23.321], [9.065, 7.892, 22.901], [9.1, 6.103, 19.346], [8.872, 4.345, 17.45], [10.095, 7.743, 13.861], [9.108, 2.545, 19.23], [7.947, 0.805, 19.131], [3.813, 4.39, 22.899], [7.814, 0.892, 21.316], [4.289, 0.707, 17.997], [7.77, 2.644, 23.276], [7.815, 7.891, 21.317], [-0.075, 2.84, 17.778], [1.488, 6.1, 19.758], [6.401, 2.643, 21.801], [8.088, 7.967, 14.527], [2.438, 9.414, 17.551], [0.943, 0.995, 17.744], [2.564, 0.893, 21.312], [5.286, 0.893, 21.509], [9.066, 0.891, 22.899], [0.035, 0.892, 21.505], [1.149, 6.144, 21.795], [2.491, 7.786, 19.145], [4.96, 2.642, 23.325], [6.402, 9.642, 21.798], [5.219, 2.675, 18.034], [5.288, 7.892, 21.508], [9.064, 4.392, 22.902], [7.769, 9.645, 23.274], [8.198, 8.012, 19.327], [2.561, 4.393, 21.314], [10.211, 6.143, 23.323], [4.3, 9.498, 17.095], [7.957, 9.314, 15.834], [4.966, 7.253, 12.116], [7.435, 5.759, 14.371], [1.724, 7.886, 14.483], [3.932, 3.336, 15.201], [0.837, 0.316, 10.449], [4.112, 1.111, 12.646], [2.773, 1.924, 14.761], [7.065, 1.767, 17.496], [9.567, 2.204, 16.071], [6.164, 9.023, 16.637], [4.317, 7.773, 13.992], [5.752, 8.521, 9.761], [7.575, 3.764, 14.87], [10.014, 9.14, 15.657], [3.755, 2.695, 19.459], [0.899, 7.544, 17.714], [1.841, 6.5, 15.869], [7.755, 2.192, 15.692], [5.895, 6.183, 15.762], [3.725, 9.757, 15.319]]}, "run_times": ["melt and quench of 2 cells with the learned potential PET-MAD, 64 runs (166 atoms): 3,460 to 5,289 s each on 4 vCPUs (AMD EPYC).", "r²SCAN relaxation, 128 runs (166 atoms): 103 to 1,461 s each on 16 vCPUs (AMD EPYC, Intel Xeon).", "HSE06 single point, 4 runs (166 atoms): 423 to 511 s each on 16 vCPUs (AMD EPYC)."]}